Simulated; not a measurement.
{"formula": "SrZrO3", "space_group": "Pnma", "property": "relaxed structure and ground state", "method": {"name": "vdW-DF2", "program": "VASP 6.6.1", "in_general": "The crystal is relaxed with density functional theory in VASP, a plane-wave PAW code, using vdW-DF2, a nonlocal van der Waals functional, with spin. DFT starts from a learned potential's guess (PET-MAD or PET-OMat) where that lies near the starting structure, and from the starting structure too where the guess goes far. A few collinear magnetic orders are tried wherever a moment survives, and the relaxation keeps the starting symmetry unless such an order lowers it. All this is at 0 K, for perfectly ordered crystals, without zero-point energy, spin–orbit coupling or a Hubbard U. VASP gives the energies, forces and stresses, and our own optimiser moves the atoms and the cell, with the stress corrected for the finite cutoff."}, "structure": {"cell": {"a": 5.958, "b": 8.371, "c": 5.902}, "sites": [["Sr", "4c", 0.0308, 0.25, 0.4937], ["Zr", "4a", 0, 0, 0], ["O", "4c", 0.4805, 0.25, 0.5752], ["O", "8d", 0.2138, 0.5395, 0.7133]], "relaxed_in": "vdW-DF2", "starting_structure": "a measured one from the Crystallography Open Database", "before_relaxation": {"space_group": "Pnma", "cell": {"a": 5.811, "b": 8.196, "c": 5.791}, "sites": [["Sr", "4c", 0.0242, 0.25, 0.496], ["Zr", "4a", 0, 0, 0], ["O", "4c", 0.488, 0.25, 0.589], ["O", "8d", 0.208, 0.525, 0.7197]]}}, "values": {"volume_Å3_per_atom": 14.72, "density_g_per_cm3": 5.12, "formation_energy_eV_per_atom": -3.681, "band_gap_eV": 3.71, "least_direct_gap_eV": 3.73, "magnetic_order": "none"}, "measured": ["Measured at an unlisted temperature: a = 5.811 Å, b = 8.196 Å and c = 5.791 Å (Cavalcante et al., Solid State Sciences 9, 1020, 2007; COD 1528398). The relaxed volume is 6.7% larger. In the measured cell, the relaxed fractional coordinates put every atom within 0.13 Å of its measured place."], "notes_on_the_results": {"notes": ["Relaxed SrZrO₃: space group Pnma, 20 atoms in the primitive cell, 14.72 Å³ per atom, 5.12 g/cm³", "Neighbours: Sr has 10 O (8 at 2.56 to 2.96 and 2 at 3.31 to 3.37 Å) [2 more O at 3.53 Å]. Zr has 6 O (4 at 2.14 and 2 at 2.15 Å) [ZrO₆ octahedron]. O1 has 2 Zr at 2.14 Å (155° apart) and 4 Sr (2 at 2.56 to 2.72 and 2 at 3.31 to 3.37 Å). O2 has 2 Zr at 2.14 and 2.15 Å (156° apart) and 3 Sr (1 at 2.59, 1 at 2.86 and 1 at 2.96 Å). The shortest Sr–Zr distance is 3.49 Å.", "Formation energy: −3.681 eV per atom, from fcc Sr (space group Fm-3m), hcp Zr (space group P6_3/mmc) and O₂ molecules.", "Magnetism: no moments survive from a start with parallel spins.", "Band gap (vdW-DF2): 3.71 eV, indirect, from the zone-boundary point k = (0.5, 0, 0.5) to Γ. The least direct gap is 3.73 eV, at Γ. Here k is in the reciprocal axes of the conventional cell."]}, "run_times": {"this_calculation": ["VASP, vdW-DF2 single point, 2 runs (20 atoms): 1.7 min (3×3×3 k-mesh, spin-polarised, light settings) and 1.9 min (72 k-points) on 32 vCPUs (AMD EPYC).", "The learned potential PET-OMat, finite-difference Hessian to precondition DFT's relaxation (20 atoms): 13 s on 4 vCPUs (AMD EPYC).", "VASP, vdW-DF2 relaxation (20 atoms, 3×3×3 k-mesh, 3 steps): 2.8 min on 32 vCPUs (AMD EPYC).", "VASP, vdW-DF2 single point with band energies (20 atoms, 36 k-points, bands at 114 k-points): 4.6 min on 32 vCPUs (AMD EPYC).", "Together these used 5.9 vCPU-hours."]}}